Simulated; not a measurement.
{"material": "Cu(001) on ReB₂(10−10) (rhenium diboride structure)", "family": "metal films on borides", "design": {"metal": "Cu(001)", "substrate": "ReB2(10-10)"}, "interface": "Cu(001) on ReB₂(10−10) (rhenium diboride structure)", "metal_structure": "fcc", "model": "A clean film on a clean face, at 0 K. It is strained to a common cell with at least six of its atoms to a layer, and never to a smaller one or a multiple of that, even where the two lattices match, so it usually meets the face at many different sites. The work of adhesion is the work to part them, or twice the metal's surface energy if that is less. The contact angle follows from it by the Young–Dupré equation.", "method": "r²SCAN+rVV10 with PAW at 450 eV, in the DFT code. The learned potential PET-MAD searched for the face's reconstruction and the film's placing, and DFT relaxed the lowest that it found, with the ceramic's lower half held and the film's outer layers rigid. There is no dipole correction. Each material's crystal and surface energy, and an insulator's band edges, were calculated once beforehand, and aren't among this design's timed runs.", "check_against_measurements": {"summary": "The work of adhesion was compared with published wetting, mostly read at second hand (Samsonov 1973, Passerone 2006 and 2007, and others). Nearly all is of liquid drops, whose works were divided by 0.78, the median ratio of the liquids' measured tensions to the calculated surface energies. On 18 pairs, changes were 1.21 J/m² off, against 1.36 for predicting none. All 18 were calculated to wet fully, though 13 were measured at over 90°, perhaps on oxidised faces. Each value is then twice the metal's surface energy, whatever the substrate. With one disputed pair, Cu on TiB₂, the method is no better than predicting no change. The height is unchecked. Those pairs are all on TiB₂, ZrB₂ and HfB₂, so the other borides are unchecked, as are films of Sb, Bi and compounds.", "properties": {"work of adhesion": {"bar": "missed, with an error in a change of 1.21 J/m² where at most 0.45 was allowed, and 55% of signs right where 80% were needed", "least_change_taken_as_resolved": "1.3 J/m²"}}}, "caution": "Some of these results are doubtful; see the notes after them.", "work_of_adhesion_J_per_m2": 3.88, "work_to_part_J_per_m2": 3.88, "work_to_part_before_sides_relax_J_per_m2": 4.61, "work_to_part_by_PET_MAD_J_per_m2": 3.32, "given_back_as_sides_relax_J_per_m2": {"film": 0.58, "ceramic": 0.15}, "contact_angle_degrees": 23, "metal_surface_energy_J_per_m2": 2.02, "ceramic_surface_energy_mean_of_both_faces_J_per_m2": 3.74, "first_layer_above_highest_ceramic_atom_angstrom": 1.73, "first_layer_to_nearest_ceramic_atom": {"Cu–Re": {"least_angstrom": 2.45, "mean_angstrom": 2.68, "film_atoms": 13, "film_atoms_near_the_least": 9, "near_means_within_angstrom": 0.35}, "Cu–B": {"least_angstrom": 2.06, "mean_angstrom": 2.3, "film_atoms": 13, "film_atoms_near_the_least": 10, "near_means_within_angstrom": 0.35}}, "in_the_top_angstrom_of_a_cell_of_the_bare_face": "2 Re and 4 B", "area_angstrom2": 86.4, "film_principal_strains": [0.0647, -0.0152], "angle_as_laid_between_film_shortest_in_plane_bond_and_face_shortest_repeat_degrees": 27.2, "k_mesh": [4, 2, 1], "crystals": ["ReB₂ is indexed in P63/mmc, with a = 2.897 Å, c = 7.457 Å, as DFT relaxed it. It started from the Crystallography Open Database's entry 2310090, which PET-MAD relaxed first."], "structure_relaxed_by_PET_MAD": {"cell_angstrom": [[5.794, 0.0, 0.0], [0.0, 14.914, 0.0], [0.0, 0.0, 26.396]], "elements": ["Re", "Re", "Re", "Re", "B", "B", "B", "B", "B", "B", "B", "B", "Re", "Re", "Re", "Re", "B", "B", "B", "B", "B", "B", "B", "B", "Re", "Re", "Re", "Re", "B", "B", "B", "B", "B", "B", "B", "B", "Re", "Re", "Re", "Re", "B", "B", "B", "B", "B", "B", "B", "B", "Re", "Re", "Re", "Re", "B", "B", "B", "B", "B", "B", "B", "B", "Re", "Re", "Re", "Re", "B", "B", "B", "B", "B", "B", "B", "B", "Re", "Re", "Re", "Re", "B", "B", "B", "B", "B", "B", "B", "B", "Re", "Re", "Re", "Re", "B", "B", "B", "B", "B", "B", "B", "B", "Cu", "Cu", "Cu", "Cu", "Cu", "Cu", "Cu", "Cu", "Cu", "Cu", "Cu", "Cu", "Cu", "Cu", "Cu", "Cu", "Cu", "Cu", "Cu", "Cu", "Cu", "Cu", "Cu", "Cu", "Cu", "Cu", "Cu", "Cu", "Cu", "Cu", "Cu", "Cu", "Cu", "Cu", "Cu", "Cu", "Cu", "Cu", "Cu", "Cu", "Cu", "Cu", "Cu", "Cu", "Cu", "Cu", "Cu", "Cu", "Cu", "Cu", "Cu", "Cu"], "positions_angstrom": [[0.001, 1.864, 5.502], [0.001, 9.321, 5.502], [2.898, 1.864, 5.502], [2.898, 9.321, 5.502], [0.002, 4.072, 5.5], [0.002, 11.529, 5.5], [2.899, 4.072, 5.5], [2.899, 11.529, 5.5], [0.001, 7.113, 5.502], [0.001, 14.57, 5.502], [2.898, 7.113, 5.502], [2.898, 14.57, 5.502], [1.45, 5.592, 6.213], [1.45, 13.049, 6.213], [4.347, 5.592, 6.213], [4.347, 13.049, 6.213], [1.45, 3.374, 6.113], [1.45, 10.831, 6.113], [4.347, 3.374, 6.113], [4.347, 10.831, 6.113], [1.45, 0.354, 6.113], [1.45, 7.811, 6.113], [4.347, 0.354, 6.113], [4.347, 7.811, 6.113], [1.449, 1.864, 7.865], [1.449, 9.321, 7.865], [4.346, 1.864, 7.865], [4.346, 9.321, 7.865], [1.449, 4.079, 7.872], [1.449, 11.536, 7.872], [4.346, 4.079, 7.872], [4.346, 11.536, 7.872], [1.449, 7.106, 7.872], [1.449, 14.563, 7.872], [4.346, 7.106, 7.872], [4.346, 14.563, 7.872], [0.0, 5.593, 8.704], [0.0, 13.05, 8.704], [2.897, 5.593, 8.704], [2.897, 13.05, 8.704], [0.0, 3.37, 8.704], [0.0, 10.827, 8.704], [2.897, 3.37, 8.704], [2.897, 10.827, 8.704], [0.0, 0.358, 8.704], [0.0, 7.815, 8.704], [2.897, 0.358, 8.704], [2.897, 7.815, 8.704], [0.004, 1.859, 10.398], [-0.0, 9.322, 10.398], [2.907, 1.86, 10.397], [2.892, 9.322, 10.398], [0.002, 4.08, 10.38], [-0.001, 11.544, 10.394], [2.9, 4.081, 10.381], [2.896, 11.543, 10.393], [-0.001, 7.104, 10.38], [0.003, 14.554, 10.393], [2.896, 7.103, 10.381], [2.901, 14.555, 10.392], [1.448, 5.592, 11.211], [1.454, 13.046, 11.239], [4.349, 5.588, 11.211], [4.345, 13.048, 11.239], [1.453, 3.368, 11.211], [1.444, 10.823, 11.237], [4.352, 3.364, 11.218], [4.343, 10.828, 11.226], [1.454, 0.356, 11.225], [1.443, 7.819, 11.219], [4.352, 0.36, 11.237], [4.343, 7.815, 11.212], [1.466, 1.866, 12.892], [1.44, 9.312, 12.934], [4.362, 1.865, 12.934], [4.335, 9.311, 12.893], [1.445, 4.075, 12.893], [1.447, 11.536, 12.935], [4.35, 4.076, 12.894], [4.345, 11.529, 12.93], [1.445, 7.105, 12.896], [1.454, 14.564, 12.929], [4.353, 7.104, 12.892], [4.351, 14.558, 12.935], [0.002, 5.587, 13.626], [0.004, 13.045, 13.674], [2.899, 5.589, 13.576], [2.9, 13.045, 13.653], [0.029, 3.378, 13.692], [-0.021, 10.812, 13.709], [2.892, 3.404, 13.692], [2.895, 10.814, 13.711], [0.024, 0.365, 13.707], [-0.03, 7.798, 13.695], [2.9, 0.364, 13.712], [2.903, 7.773, 13.691], [8.632, 16.996, 15.274], [6.037, 16.808, 15.257], [10.123, 14.906, 15.319], [9.922, 21.472, 15.575], [7.488, 19.542, 15.585], [10.34, 18.906, 15.319], [8.753, 23.997, 15.283], [12.826, 22.088, 15.329], [9.875, 26.369, 15.394], [7.271, 26.097, 15.322], [11.353, 24.191, 15.258], [7.524, 29.53, 15.402], [11.59, 27.958, 16.141], [10.496, 17.189, 17.256], [8.449, 15.831, 17.37], [6.073, 15.097, 17.293], [11.596, 20.501, 17.176], [9.256, 19.385, 17.379], [7.078, 18.011, 17.329], [10.327, 22.988, 17.334], [8.15, 21.626, 17.375], [11.323, 25.91, 17.294], [8.952, 25.175, 17.372], [6.904, 23.822, 17.257], [9.721, 28.565, 17.399], [7.676, 27.36, 17.396], [8.923, 17.636, 19.115], [6.694, 16.489, 19.115], [10.26, 15.342, 19.115], [9.814, 21.078, 19.115], [7.586, 19.931, 19.115], [11.151, 18.784, 19.115], [8.477, 23.372, 19.115], [12.043, 22.225, 19.115], [9.368, 26.814, 19.115], [7.14, 25.667, 19.115], [10.706, 24.52, 19.115], [8.031, 29.109, 19.115], [11.597, 27.961, 19.115], [10.706, 17.063, 20.896], [8.477, 15.916, 20.896], [6.248, 14.768, 20.896], [11.597, 20.504, 20.896], [9.368, 19.357, 20.896], [7.14, 18.21, 20.896], [10.26, 22.799, 20.896], [8.031, 21.652, 20.896], [11.151, 26.24, 20.896], [8.923, 25.093, 20.896], [6.694, 23.946, 20.896], [9.814, 28.535, 20.896], [7.586, 27.388, 20.896]]}, "structure_relaxed_by_DFT": {"cell_angstrom": [[5.794, 0.0, 0.0], [0.0, 14.914, 0.0], [0.0, 0.0, 26.396]], "elements": ["Re", "Re", "Re", "Re", "B", "B", "B", "B", "B", "B", "B", "B", "Re", "Re", "Re", "Re", "B", "B", "B", "B", "B", "B", "B", "B", "Re", "Re", "Re", "Re", "B", "B", "B", "B", "B", "B", "B", "B", "Re", "Re", "Re", "Re", "B", "B", "B", "B", "B", "B", "B", "B", "Re", "Re", "Re", "Re", "B", "B", "B", "B", "B", "B", "B", "B", "Re", "Re", "Re", "Re", "B", "B", "B", "B", "B", "B", "B", "B", "Re", "Re", "Re", "Re", "B", "B", "B", "B", "B", "B", "B", "B", "Re", "Re", "Re", "Re", "B", "B", "B", "B", "B", "B", "B", "B", "Cu", "Cu", "Cu", "Cu", "Cu", "Cu", "Cu", "Cu", "Cu", "Cu", "Cu", "Cu", "Cu", "Cu", "Cu", "Cu", "Cu", "Cu", "Cu", "Cu", "Cu", "Cu", "Cu", "Cu", "Cu", "Cu", "Cu", "Cu", "Cu", "Cu", "Cu", "Cu", "Cu", "Cu", "Cu", "Cu", "Cu", "Cu", "Cu", "Cu", "Cu", "Cu", "Cu", "Cu", "Cu", "Cu", "Cu", "Cu", "Cu", "Cu", "Cu", "Cu"], "positions_angstrom": [[0.001, 1.864, 5.502], [0.001, 9.321, 5.502], [2.898, 1.864, 5.502], [2.898, 9.321, 5.502], [0.002, 4.072, 5.5], [0.002, 11.529, 5.5], [2.899, 4.072, 5.5], [2.899, 11.529, 5.5], [0.001, 7.113, 5.502], [0.001, 14.57, 5.502], [2.898, 7.113, 5.502], [2.898, 14.57, 5.502], [1.45, 5.592, 6.213], [1.45, 13.049, 6.213], [4.347, 5.592, 6.213], [4.347, 13.049, 6.213], [1.45, 3.374, 6.113], [1.45, 10.831, 6.113], [4.347, 3.374, 6.113], [4.347, 10.831, 6.113], [1.45, 0.354, 6.113], [1.45, 7.811, 6.113], [4.347, 0.354, 6.113], [4.347, 7.811, 6.113], [1.449, 1.864, 7.865], [1.449, 9.321, 7.865], [4.346, 1.864, 7.865], [4.346, 9.321, 7.865], [1.449, 4.079, 7.872], [1.449, 11.536, 7.872], [4.346, 4.079, 7.872], [4.346, 11.536, 7.872], [1.449, 7.106, 7.872], [1.449, 14.563, 7.872], [4.346, 7.106, 7.872], [4.346, 14.563, 7.872], [0.0, 5.593, 8.704], [0.0, 13.05, 8.704], [2.897, 5.593, 8.704], [2.897, 13.05, 8.704], [0.0, 3.37, 8.704], [0.0, 10.827, 8.704], [2.897, 3.37, 8.704], [2.897, 10.827, 8.704], [0.0, 0.358, 8.704], [0.0, 7.815, 8.704], [2.897, 0.358, 8.704], [2.897, 7.815, 8.704], [0.004, 1.861, 10.414], [-0.004, 9.324, 10.414], [2.905, 1.862, 10.413], [2.89, 9.324, 10.413], [0.002, 4.084, 10.379], [-0.001, 11.546, 10.391], [2.901, 4.085, 10.38], [2.893, 11.545, 10.39], [-0.001, 7.102, 10.38], [0.002, 14.553, 10.391], [2.894, 7.101, 10.38], [2.902, 14.554, 10.39], [1.448, 5.594, 11.218], [1.451, 13.049, 11.245], [4.347, 5.591, 11.218], [4.344, 13.05, 11.245], [1.454, 3.375, 11.209], [1.444, 10.829, 11.234], [4.352, 3.372, 11.217], [4.341, 10.833, 11.224], [1.454, 0.351, 11.224], [1.443, 7.813, 11.217], [4.351, 0.356, 11.234], [4.341, 7.81, 11.209], [1.463, 1.872, 12.88], [1.439, 9.317, 12.909], [4.356, 1.868, 12.908], [4.332, 9.313, 12.881], [1.447, 4.083, 12.896], [1.445, 11.543, 12.934], [4.35, 4.082, 12.907], [4.342, 11.537, 12.929], [1.445, 7.103, 12.907], [1.453, 14.561, 12.929], [4.348, 7.101, 12.896], [4.35, 14.555, 12.934], [0.001, 5.592, 13.625], [0.0, 13.049, 13.675], [2.897, 5.592, 13.618], [2.897, 13.049, 13.663], [0.028, 3.385, 13.688], [-0.023, 10.815, 13.7], [2.894, 3.407, 13.682], [2.892, 10.822, 13.706], [0.023, 0.37, 13.699], [-0.027, 7.799, 13.689], [2.904, 0.363, 13.705], [2.901, 7.777, 13.682], [8.667, 17.044, 15.304], [6.077, 16.817, 15.274], [10.137, 14.947, 15.342], [9.97, 21.548, 15.551], [7.419, 19.469, 15.556], [10.455, 18.932, 15.384], [8.718, 23.966, 15.304], [12.718, 22.08, 15.388], [9.85, 26.384, 15.419], [7.248, 26.06, 15.342], [11.305, 24.197, 15.276], [7.532, 29.548, 15.413], [11.594, 27.962, 16.128], [10.5, 17.166, 17.251], [8.448, 15.838, 17.372], [6.079, 15.071, 17.304], [11.591, 20.504, 17.222], [9.228, 19.38, 17.344], [7.072, 18.01, 17.339], [10.32, 22.996, 17.341], [8.162, 21.629, 17.342], [11.31, 25.941, 17.306], [8.945, 25.168, 17.373], [6.889, 23.846, 17.251], [9.72, 28.56, 17.387], [7.674, 27.359, 17.385], [8.919, 17.636, 19.084], [6.69, 16.488, 19.084], [10.256, 15.341, 19.084], [9.81, 21.077, 19.084], [7.582, 19.93, 19.084], [11.147, 18.783, 19.084], [8.473, 23.372, 19.084], [12.039, 22.225, 19.084], [9.364, 26.814, 19.084], [7.136, 25.666, 19.084], [10.702, 24.519, 19.084], [8.027, 29.108, 19.084], [11.593, 27.961, 19.084], [10.702, 17.062, 20.865], [8.473, 15.915, 20.865], [6.244, 14.768, 20.865], [11.593, 20.504, 20.865], [9.364, 19.357, 20.865], [7.136, 18.209, 20.865], [10.256, 22.798, 20.865], [8.027, 21.651, 20.865], [11.147, 26.24, 20.865], [8.919, 25.093, 20.865], [6.69, 23.946, 20.865], [9.81, 28.534, 20.865], [7.582, 27.387, 20.865]]}, "notes_on_the_results": {"warnings": ["The first layer's atoms have moved sideways against one another by 0.6 Å in rms, so that layer has turned or rearranged under the rest of the film, and the results are for that structure. In PET-MAD this placing takes 3.32 J/m² to part, against a median of 3.32 for all 16."]}, "run_times": ["search of a film's placings with PET-MAD (148 atoms): 181 s on 16 vCPUs (AMD EPYC).", "r²SCAN+rVV10 relaxation of a slab, 5 runs (52 to 148 atoms): 50 to 1,983 s each on 16 vCPUs (AMD EPYC, Intel Xeon)."]}